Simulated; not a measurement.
{"formula": "TiCo3", "space_group": "Pm-3m", "property": "Raman spectrum", "method": {"name": "harmonic modes at Γ, from force constants by displacements in r²SCAN", "program": "The DFT code, with our own scripts for the modes and their symmetries", "known_error": "In our tests on 8 metals, half of 23 measured Raman lines were met within 2.1%, but three were 13 to 15% off."}, "notes": ["Scattering by magnons is left out.", "The k-points can move a metal's low modes far: in our tests a denser mesh raised one by half in one metal, and made a large imaginary one real in another.", "The remaining notes are on the crystal's structure and ground state.", "r²SCAN puts the magnetic metals Cr, Fe and Co too low in energy beside many of their compounds, so one that has been made can seem unstable, most of all where that element is among its competing phases.", "r²SCAN can give a metal moments that are too large, or that the real one lacks, and can choose the wrong order."], "caution": "Some of these results are doubtful; see the notes after them.", "structure": {"cell": {"a": 3.587}, "sites": [["Ti", "1a", 0, 0, 0], ["Co", "3c", 0, 0.5, 0.5]], "relaxed_in": "r²SCAN", "starting_structure": "a measured one from the Crystallography Open Database"}, "values": {"lines_allowed_by_symmetry": 0, "strongest_line_cm-1": null, "strongest_line_percent_of_area": null, "strongest_line_efficiency_1e-9_per_cm_per_sr": 0, "total_efficiency_1e-9_per_cm_per_sr": 0, "lines": [], "optical_modes_by_where_symmetry_allows_them": {"infrared": "2T1u", "neither Raman nor infrared": "T2u"}}, "ground_state": {"method": "r²SCAN", "program": "dft", "energy_above_hull_meV_per_atom": 44, "magnetic_order": "ferrimagnetic"}, "notes_on_the_results": {"notes": ["There is no first-order Raman line. Weaker scattering by pairs of phonons isn't calculated.", "Its harmonic spectrum, by frozen waves, has a mode of 55i cm⁻¹ at X, so the crystal may distort at 0 K, and all of this is for the undistorted structure. r²SCAN can invent an imaginary mode in a magnetic metal: in our test it gave a stable ferromagnet (hcp Co) a large one, in two programs.", "The remaining notes are on the crystal's structure and ground state.", "Learned potentials relaxed some other structures of this formula and put them higher, and DFT didn't calculate them, so one may still be lower."]}, "run_times": {"this_property": ["r²SCAN finite-difference Γ-point phonons with their ground state (4 atoms, 4,394 k-points, spin-polarised): 1.9 min on 16 vCPUs (AMD EPYC)."]}}